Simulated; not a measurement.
{"material": "amorphous SiO₂/largely crystalline HfO₂ with an oxide layer of 75% Sr and 25% Eu", "family": "dipole layers between amorphous silica and largely crystalline hafnia", "design": {"dopant": "Eu", "codopant": "Sr", "share": 75}, "added_cations_1e14_per_cm2": {"Eu": 1.81, "Sr": 5.44}, "method": "Learned potentials made this structure. NEP89 quenched the two films, and PET-MAD relaxed them, and then, with every mass set to 25 u, melted the middle of the stack at 5000 K, held it at 3200 K for 4.5 ps, cooled it to 1400 K in 9 ps and then to 100 K, and relaxed it. r²SCAN in VASP at 420 eV (PAW, Γ point, dipole correction) then relaxed it for up to 12 steps, towards 0.12 eV/Å. Atoms tagged 0 stayed where the potentials put them, and those tagged 2 moved as one body. A threshold shift is the vacuum step of a blank, which is the same stack with a layer of HfO₂, less this stack's. The learned potential is poor for open 4f shells, so it melted Y in place of Eu, and only the DFT relaxation tells the two apart. There Eu is trivalent, with its 4f electrons held in the core, so their levels are left out of the gap. Our DFT code has no PAW file of Eu, Gd or Yb with 4f in the core, so VASP calculated these cells. The undoped ones are our DFT code's.", "check_against_measurements": "This method missed its check: for six elements, differences between mean shifts were 0.32 V off, where 0.25 was allowed and predicting no change gives 0.44. That supports a large change's direction, and not its size. The other quantities are unchecked. No measured shift was compared for Eu. Measured with Sr alone, in other stacks: the most negative of five caps of unknown dose (Kirsch et al., Applied Physics Letters, 2008), whose shifts were 0.25 to 0.6 V in size (Sivasubramani et al., VLSI Symposium 2007).", "limits": "There is no silicon channel, gate metal or fixed charge, and the layer was put at the interface by hand. The potentials have no explicit long-range electrostatics. PET-MAD's energies favour large dipoles more than r²SCAN's do, so it probably exaggerates differences between layers. The slab's free faces can set its gap. The melt's height is fixed by an assumed volume for each oxide, which the added thickness mostly repeats.", "note": "This is one small glass. Its step scatters from glass to glass by 0.6 to 1.2 V, depending on the layer, so only the mean of many is a prediction. A state's shares are of its weight inside VASP's PAW spheres, and another division would give other shares.", "zero_of_the_shifts": "The blank only adds HfO₂ to HfO₂, which should shift nothing, yet its vacuum step lies 0.26 ± 0.05 V from that of the stack with no layer, for an unknown cause. So the zero of these shifts is unsure by about that much, and those from the blank were mostly more negative than the measured ones.", "threshold_shift_of_all_cells_V": {"mean": -1.008, "standard_error": 0.083, "cells": 128, "mean_from_the_stack_with_no_layer": -0.743}, "r2SCAN": {"vacuum_step_hafnia_less_silica_eV": 1.196, "slab_gap_eV": 2.805, "highest_filled_state_shares": {"O": 0.92, "Si": 0.0, "Hf": 0.07, "Sr": 0.01, "Eu": 0.0}, "lowest_empty_state_shares": {"O": 0.58, "Si": 0.35, "Hf": 0.0, "Sr": 0.02, "Eu": 0.05}, "threshold_shift_V": -2.547, "largest_force_left_eV_per_angstrom": 0.218, "dopants": {"Eu": {"effective_coordination_number": 4.59, "oxygen_bond_angstrom": 2.277, "share_of_its_oxygens_on_Si": 0.7, "share_of_its_oxygens_on_Hf": 0.3}, "Sr": {"effective_coordination_number": 5.24, "oxygen_bond_angstrom": 2.544, "share_of_its_oxygens_on_Si": 0.54, "share_of_its_oxygens_on_Hf": 0.58}}, "Si_O_Si_bridges": 40, "oxygens_on_one_Si": 15, "O_O_bonds": 0}, "structure_from_the_learned_potentials": {"cell_angstrom": [10.5, 10.5, 29.0], "elements": "O O O O Si O O Si O Si O Si O O O O O Si Si O O Si Si Si O Si O O O Si O O O Si Si O O O Si O Si O O Si O Si O O Si O O O O O Si O O O O O O Si O Si Si O O O Si O O Si O O Hf O O O O O Hf O Hf Hf O O O Hf Hf O Hf Hf O O Hf Hf O O O O O O O O O Hf O O Hf Hf O O O O O O O Hf O O O Hf Hf Hf O Hf Hf O O O Hf O O O Hf O O O Hf O Hf O Hf O Sr O Sr Sr Sr Eu O O O O O O O Sr Sr Eu O", "tags": "11101010110011101010101001111111010100000111000000000001100111001111000111221212221211212222211111112212122121221211212111211122221221122111212211111111111111111", "positions_angstrom": [[8.352, 1.31, 16.193], [7.522, 8.05, 9.844], [0.402, 5.34, 11.201], [5.884, 2.443, 5.531], [1.926, 0.559, 16.248], [0.564, 1.267, 5.446], [6.913, 2.032, 12.198], [8.22, 1.629, 8.332], [8.973, 6.008, 9.272], [4.089, 3.709, 10.34], [4.979, 0.571, 7.297], [3.121, 4.092, 7.714], [5.463, 9.072, 11.489], [1.128, 5.958, 8.695], [6.178, 8.458, 14.733], [8.508, 2.124, 5.292], [7.001, 7.183, 12.395], [9.2, 8.319, 5.909], [1.509, 7.553, 8.868], [8.0, 7.351, 5.303], [5.73, 0.869, 9.927], [5.835, 0.018, 8.55], [6.379, 7.806, 11.04], [1.862, 1.843, 8.809], [3.276, 1.653, 5.663], [4.429, 7.714, 9.104], [8.124, 2.052, 9.903], [3.489, 4.711, 9.193], [3.197, 8.088, 12.601], [2.254, 1.209, 11.191], [5.648, 3.358, 10.232], [0.352, 7.773, 10.021], [7.012, 6.582, 7.58], [10.459, 6.114, 9.898], [3.934, 6.487, 6.201], [3.088, 10.342, 11.158], [9.583, 1.3, 7.528], [5.411, 6.386, 5.507], [4.66, 1.943, 6.481], [0.157, 7.94, 5.259], [6.974, 6.236, 5.978], [1.916, 1.907, 12.529], [3.132, 2.222, 9.97], [6.581, 2.061, 10.671], [1.915, 0.639, 7.717], [9.534, 1.0, 5.925], [1.792, 3.168, 7.846], [2.84, 7.321, 5.342], [8.152, 7.243, 8.54], [7.395, 0.229, 8.143], [2.162, 9.77, 5.456], [4.149, 7.168, 7.643], [7.429, 4.682, 5.66], [3.195, 5.057, 6.426], [1.643, 8.293, 5.839], [2.903, 7.814, 9.692], [5.269, 6.864, 10.216], [9.048, 9.944, 5.658], [7.467, 2.858, 7.573], [6.733, 5.834, 14.71], [3.652, 4.224, 11.773], [9.626, 1.563, 15.195], [4.41, 3.12, 7.57], [1.981, 0.748, 6.072], [4.022, 9.428, 12.225], [0.982, 1.293, 10.073], [5.233, 9.067, 8.8], [9.558, 3.048, 14.555], [7.337, 3.072, 5.965], [9.196, 7.953, 7.512], [1.437, 8.235, 7.436], [7.125, 7.326, 14.069], [5.172, 8.96, 17.668], [0.519, 8.561, 20.09], [2.264, 0.541, 23.313], [0.511, 6.94, 23.737], [7.514, 9.172, 19.893], [2.267, 9.788, 21.728], [4.075, 8.572, 20.068], [5.764, 9.795, 21.725], [9.263, 0.542, 23.311], [5.764, 7.268, 21.926], [9.449, 9.865, 19.63], [5.764, 0.545, 23.309], [7.339, 3.353, 19.761], [2.443, 5.946, 17.896], [5.764, 2.018, 21.919], [5.491, 5.215, 16.129], [7.515, 8.382, 22.209], [7.514, 4.5, 23.682], [5.763, 5.794, 23.314], [0.515, 3.127, 22.211], [4.015, 4.499, 23.685], [6.313, 0.869, 18.214], [7.668, 2.316, 17.926], [0.45, 2.134, 18.54], [1.994, 3.375, 18.068], [6.342, 3.624, 16.958], [2.271, 8.496, 18.168], [0.542, 1.486, 16.131], [0.514, 4.497, 23.682], [9.264, 7.263, 21.916], [0.467, 3.386, 20.121], [7.517, 6.942, 23.736], [7.493, 5.911, 20.04], [7.515, 3.132, 22.208], [2.264, 7.26, 21.922], [5.578, 6.05, 17.905], [4.013, 8.38, 22.212], [9.202, 4.951, 19.517], [7.514, 9.75, 23.684], [0.512, 9.747, 23.679], [3.964, 0.576, 19.684], [2.264, 2.01, 21.921], [0.554, 5.89, 19.688], [4.095, 3.504, 20.004], [4.012, 6.94, 23.741], [5.833, 4.947, 19.718], [9.265, 2.014, 21.921], [9.203, 6.232, 17.969], [3.831, 4.288, 15.55], [2.306, 4.681, 19.583], [4.013, 3.131, 22.21], [2.389, 5.796, 15.782], [3.937, 7.011, 15.962], [2.289, 9.958, 19.607], [2.263, 5.791, 23.314], [5.763, 4.546, 21.727], [4.013, 1.69, 23.737], [4.015, 9.749, 23.686], [5.614, 9.942, 19.49], [7.513, 1.692, 23.734], [9.261, 9.791, 21.726], [9.408, 3.544, 17.91], [3.948, 7.341, 18.385], [9.265, 4.54, 21.724], [0.514, 1.689, 23.74], [9.063, 1.109, 18.752], [0.436, 7.313, 18.171], [0.66, 0.646, 19.958], [9.264, 5.793, 23.308], [9.745, 0.406, 14.069], [0.515, 8.377, 22.208], [2.266, 4.539, 21.729], [4.125, 2.196, 17.914], [8.637, 7.557, 14.562], [0.292, 8.519, 14.253], [7.677, 9.373, 16.621], [9.478, 2.197, 12.307], [2.432, 6.089, 11.96], [9.735, 8.955, 17.846], [1.966, 0.653, 17.88], [1.906, 9.601, 15.574], [1.795, 5.927, 13.907], [0.654, 6.771, 16.17], [3.385, 1.128, 15.794], [4.008, 5.995, 19.904], [4.011, 2.346, 13.79], [9.195, 5.218, 15.765], [4.195, 9.22, 15.427], [4.275, 10.351, 13.509]]}, "structure_after_r2SCAN": {"cell_angstrom": [10.5, 10.5, 29.0], "elements": "O O O O Si O O Si O Si O Si O O O O O Si Si O O Si Si Si O Si O O O Si O O O Si Si O O O Si O Si O O Si O Si O O Si O O O O O Si O O O O O O Si O Si Si O O O Si O O Si O O Hf O O O O O Hf O Hf Hf O O O Hf Hf O Hf Hf O O Hf Hf O O O O O O O O O Hf O O Hf Hf O O O O O O O Hf O O O Hf Hf Hf O Hf Hf O O O Hf O O O Hf O O O Hf O Hf O Hf O Sr O Sr Sr Sr Eu O O O O O O O Sr Sr Eu O", "tags": "11101010110011101010101001111111010100000111000000000001100111001111000111221212221211212222211111112212122121221211212111211122221221122111212211111111111111111", "positions_angstrom": [[8.278, 1.292, 16.055], [7.523, 8.059, 9.82], [0.384, 5.291, 11.176], [5.884, 2.443, 5.531], [1.895, 0.61, 16.097], [0.564, 1.267, 5.446], [6.848, 2.076, 12.185], [8.22, 1.629, 8.332], [8.986, 6.008, 9.247], [4.141, 3.688, 10.301], [4.979, 0.571, 7.297], [3.121, 4.092, 7.714], [5.415, 9.012, 11.418], [1.152, 5.967, 8.69], [6.129, 8.322, 14.655], [8.508, 2.124, 5.292], [7.013, 7.13, 12.324], [9.2, 8.319, 5.909], [1.525, 7.568, 8.881], [8.0, 7.351, 5.303], [5.744, 0.863, 9.926], [5.835, 0.018, 8.55], [6.374, 7.771, 11.004], [1.862, 1.843, 8.809], [3.276, 1.653, 5.663], [4.437, 7.724, 9.098], [8.138, 2.052, 9.895], [3.493, 4.701, 9.189], [3.18, 8.056, 12.628], [2.281, 1.203, 11.199], [5.693, 3.354, 10.103], [0.347, 7.766, 10.013], [7.012, 6.582, 7.58], [10.469, 6.106, 9.891], [3.934, 6.487, 6.201], [3.076, 10.315, 11.143], [9.583, 1.3, 7.528], [5.411, 6.386, 5.507], [4.66, 1.943, 6.481], [0.157, 7.94, 5.259], [6.974, 6.236, 5.978], [1.969, 1.946, 12.516], [3.151, 2.208, 9.944], [6.593, 2.078, 10.649], [1.915, 0.639, 7.717], [9.534, 1.0, 5.925], [1.792, 3.168, 7.846], [2.84, 7.321, 5.342], [8.152, 7.243, 8.54], [7.395, 0.229, 8.143], [2.162, 9.77, 5.456], [4.149, 7.168, 7.643], [7.429, 4.682, 5.66], [3.195, 5.057, 6.426], [1.643, 8.293, 5.839], [2.917, 7.875, 9.668], [5.29, 6.825, 10.152], [9.048, 9.944, 5.658], [7.467, 2.858, 7.573], [6.747, 5.716, 14.566], [3.763, 4.14, 11.764], [9.56, 1.548, 15.086], [4.41, 3.12, 7.57], [1.981, 0.748, 6.072], [4.009, 9.39, 12.216], [0.997, 1.3, 10.077], [5.255, 9.06, 8.751], [9.501, 3.04, 14.448], [7.337, 3.072, 5.965], [9.196, 7.953, 7.512], [1.437, 8.235, 7.436], [7.116, 7.233, 14.002], [5.198, 8.945, 17.529], [0.566, 8.553, 19.897], [2.3, 0.506, 23.12], [0.548, 6.904, 23.544], [7.554, 9.206, 19.635], [2.304, 9.753, 21.536], [4.11, 8.58, 19.91], [5.801, 9.76, 21.532], [9.3, 0.507, 23.118], [5.801, 7.233, 21.733], [9.503, 9.872, 19.448], [5.8, 0.51, 23.116], [7.394, 3.313, 19.66], [2.433, 6.04, 17.89], [5.8, 1.983, 21.726], [5.504, 5.224, 16.033], [7.552, 8.347, 22.016], [7.551, 4.464, 23.489], [5.8, 5.759, 23.121], [0.552, 3.092, 22.018], [4.052, 4.464, 23.492], [6.326, 0.878, 18.093], [7.678, 2.313, 17.83], [0.456, 2.148, 18.358], [1.933, 3.538, 17.732], [6.37, 3.683, 16.96], [2.353, 8.554, 17.965], [0.481, 1.499, 16.017], [0.551, 4.462, 23.489], [9.301, 7.228, 21.723], [0.573, 3.358, 19.928], [7.554, 6.907, 23.543], [7.51, 5.881, 19.842], [7.552, 3.096, 22.015], [2.301, 7.225, 21.73], [5.604, 6.094, 17.783], [4.05, 8.345, 22.02], [9.226, 4.96, 19.375], [7.551, 9.714, 23.491], [0.549, 9.712, 23.486], [3.977, 0.576, 19.489], [2.301, 1.975, 21.728], [0.565, 5.878, 19.573], [4.079, 3.488, 19.786], [4.049, 6.905, 23.548], [5.866, 4.912, 19.536], [9.302, 1.978, 21.728], [9.258, 6.27, 17.846], [3.94, 4.137, 15.533], [2.322, 4.676, 19.447], [4.05, 3.096, 22.018], [2.362, 5.488, 15.893], [3.885, 6.794, 15.873], [2.313, 9.977, 19.435], [2.3, 5.756, 23.121], [5.8, 4.511, 21.534], [4.05, 1.655, 23.544], [4.052, 9.714, 23.493], [5.633, 9.956, 19.352], [7.55, 1.657, 23.541], [9.298, 9.756, 21.533], [9.407, 3.556, 17.772], [3.988, 7.333, 18.303], [9.302, 4.505, 21.532], [0.551, 1.654, 23.547], [9.115, 1.11, 18.558], [0.495, 7.31, 18.062], [0.681, 0.644, 19.773], [9.3, 5.758, 23.115], [9.73, 0.422, 13.928], [0.552, 8.342, 22.015], [2.303, 4.504, 21.536], [4.138, 2.211, 17.715], [8.621, 7.494, 14.493], [0.221, 8.53, 14.255], [7.643, 9.308, 16.607], [9.55, 2.252, 12.251], [2.441, 5.957, 12.074], [9.82, 8.975, 17.668], [1.98, 0.728, 17.726], [1.841, 9.651, 15.438], [1.818, 5.532, 13.976], [0.73, 6.703, 16.065], [3.346, 1.158, 15.63], [4.065, 5.972, 19.792], [4.218, 2.316, 13.73], [9.222, 5.195, 15.669], [4.115, 9.09, 15.4], [4.339, 10.323, 13.459]]}, "run_times": ["melt and quench of 2 cells with the learned potential PET-MAD, 64 runs (161 atoms): 1,931 to 5,747 s each on 4 vCPUs (AMD EPYC, Intel Xeon).", "r²SCAN relaxation in VASP, 128 runs (161 atoms): 1,063 to 5,224 s each on 16 vCPUs (AMD EPYC, Intel Xeon).", "HSE06 single point in VASP, 4 runs (161 atoms): 1,303 to 2,457 s each on 16 vCPUs (AMD EPYC, Intel Xeon)."]}